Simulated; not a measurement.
{"formula": "Ba3CuPtO6", "space_group": "C2/c", "property": "Bader charges", "method": {"name": "r²SCAN+U (U = 3 eV on Cu), with Bader's analysis of the density", "program": "our DFT code", "known_error": "In our tests on over 100 crystals, our DFT code's and VASP's mean charges of an element differed by 0.01 e in the median, and by about 0.3 e at most, in perchlorates, where our DFT code's match a calculation with all the electrons."}, "notes": ["Sites are numbered by element in the order of the structure's list, and are given only where an element's atoms differ by 0.05 e or more.", "A Bader charge is not an oxidation state: in a salt it's usually smaller, and in an alloy it also counts how the atoms share the space.", "Our own script averages the atoms' charges, and gives any maximum of the density on a bond between two like atoms of a non-metal or metalloid to those atoms.", "The values leave out spin–orbit coupling.", "The remaining notes are on the crystal's structure and ground state.", "In our tests on ten oxides and oxychlorides of divalent Cu, the gap in r²SCAN with a U missed measured ones by 0.4 eV on average, and was from 1.0 too narrow to 0.4 too wide.", "r²SCAN+U can choose the wrong magnetic order, or give one to a crystal that really has none.", "Where Cu is beyond divalent, the gap and the moments can be false: r²SCAN with a U gave both to LaCuO₃, whose films are paramagnetic metals (Wang et al., arXiv:2504.07369, 2025)."], "values": {"mean_charges_e": {"Ba": 1.55, "Cu": 1.06, "Pt": 1.47, "O": -1.2}, "charges_of_unlike_sites_e": {"O1": -1.18, "O2": -1.24, "O3": -1.17}, "mean_basin_volumes_Å3": {"Ba": 22.9, "Cu": 12.0, "Pt": 12.3, "O": 13.3}}, "structure": {"cell": {"a": 9.672, "b": 10.227, "c": 6.988, "beta": 93.38}, "sites": [["Ba", "4e", 0, 0.1005, 0.25], ["Ba", "8f", 0.1823, 0.4248, 0.3785], ["Cu", "4e", 0, 0.6992, 0.25], ["Pt", "4c", 0.25, 0.25, 0], ["O", "8f", 0.0588, 0.3306, 0.0261], ["O", "8f", 0.1488, 0.0796, 0.9248], ["O", "8f", 0.2047, 0.3119, 0.7249]], "relaxed_in": "r²SCAN+U (U = 3 eV on Cu)", "starting_structure": "a guess, made by putting other elements into another crystal's structure, and relaxing or resizing it with learned potentials"}, "ground_state": {"method": "r²SCAN+U", "program": "our DFT code", "energy_above_hull_meV_per_atom": 0, "magnetic_order": "antiferromagnetic"}, "run_times": {"this_property": ["Our DFT code, r²SCAN+U single point with Bader charges (22 atoms, 120 k-points, spin-polarised): 74 s on 16 vCPUs (AMD EPYC)."]}}